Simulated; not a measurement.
{"formula": "Au3Sb", "space_group": "Pmmn", "property": "electric field gradients and quadrupole couplings", "method": {"name": "r²SCAN", "program": "dft", "known_error": "These runs use's own PAW data, which differ from the ground state's."}, "notes": ["The gradients are for atoms at rest. Vzz is the tensor's principal value of largest size. A coupling is the size of eQVzz/h, for the isotope's tabulated quadrupole moment Q (Stone, IAEA, INDC(NDS)-0833, 2021). A site's number counts its element's sites in the structure's order.", "Spin–orbit coupling is left out, which can move the gradients at and beside Au and Sb. In our tests it moved some heavy elements' by next to nothing, and Bi's in Bi₂Se₃ by over half."], "caution": "Some of these results are doubtful; see the notes after them.", "values": {"sites": {"Au1": {"Vzz_1e21_V_per_m2": -3.85, "asymmetry": 0.72, "Vzz_axis": "along b (towards a neighbouring Sb)", "isotope": "197Au", "quadrupole_coupling_size_MHz": 50.9, "highest_NQR_line_MHz": 27.6}, "Au2": {"Vzz_1e21_V_per_m2": -9.18, "asymmetry": 0.01, "Vzz_axis": "towards a neighbouring Au", "isotope": "197Au", "quadrupole_coupling_size_MHz": 121, "highest_NQR_line_MHz": 60.7}, "Sb": {"Vzz_1e21_V_per_m2": -8.36, "asymmetry": 0.29, "isotope": "121Sb", "quadrupole_coupling_size_MHz": 110, "highest_NQR_line_MHz": 32.4}}}, "structure": {"origin_choice": 2, "cell": {"a": 3.82, "b": 5.659, "c": 7.6}, "sites": [["Au", "2a", 0.25, 0.25, 0.1548], ["Au", "4e", 0.25, 0.0018, 0.6317], ["Sb", "2b", 0.25, 0.75, 0.1244]], "relaxed_in": "r²SCAN", "starting_structure": "a calculated one from the Alexandria database"}, "ground_state": {"method": "r²SCAN", "program": "dft", "energy_above_hull_meV_per_atom": 88, "magnetic_order": "none"}, "notes_on_the_results": {"notes": ["At Au1, a coarser mesh of k-points changes the gradient by 8%.", "By Löwdin's projections in the DFT code, Au1's d orbitals hold 9.67 electrons, and dxy + dx²−y² − (dxz + dyz)/2 − dz² is +0.02, with z along the axis of Vzz; Au2's d orbitals hold 9.74 electrons, and dxy + dx²−y² − (dxz + dyz)/2 − dz² is −0.01, with z along the axis of Vzz. These counts move charge from anions to cations, so they compare only between sites with like neighbours, and to about 0.03 electron. A positive imbalance makes Vzz more positive, but uneven p orbitals, which aren't counted, often outweigh it.", "The gradient at Au1 and Au2 is less sure than the known error says. Those of linear gold(I) were 11 to 38% too small, and those of square-planar gold(III) up to 1.9 mm/s off, most of all where the measured one is near zero.", "At Sb, a coarser mesh of k-points may change the gradient by up to a quarter, or by 0.04 × 10²¹ V/m² where it is small.", "The remaining notes are on the crystal's structure and ground state.", "The crystal's relaxation moved far from the starting structure.", "Another structure of this formula, one from Alexandria in space group Pnma, lies 18 meV per atom below the crystal."]}, "run_times": {"this_property": ["r²SCAN single point with electric field gradients (8 atoms, 2,400 k-points): 3.3 min on 4 vCPUs (Intel Xeon).", "r²SCAN single point with electric field gradients on a coarser k-mesh as a check (8 atoms, 1,170 k-points): 50 s on 4 vCPUs (Intel Xeon).", "r²SCAN single point (8 atoms, 550 k-points): 70 s on 4 vCPUs (Intel Xeon).", "Together these used 21 vCPU-minutes."]}}